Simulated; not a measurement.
{"formula": "MgCd3Br8", "space_group": "R-3m", "property": "spin–orbit splittings at the band edges", "method": {"name": "r²SCAN with spin–orbit coupling", "program": "dft", "known_error": "In our tests on 11 semiconductors with no atom heavier than tellurium, r²SCAN's split-off energies were typically 5% under the measured ones (in Carrier and Wei, arXiv:cond-mat/0403409), while its gaps are usually too narrow, and its spin splittings have had only one test against measurement (Sakano et al., arXiv:1205.3005)."}, "notes": ["The bands, and so the gap, were made self-consistent with spin–orbit coupling, with no atom moved.", "The crystal has an inversion, which with time reversal keeps every level twofold, so no band's spins are split.", "The remaining notes are on the crystal's structure and ground state.", "The gap of a halide in r²SCAN+rVV10 is typically 25 to 35% too narrow, by our tests."], "structure": {"cell": {"a": 7.894, "c": 18.882}, "sites": [["Mg", "3a", 0, 0, 0], ["Cd", "9e", 0.5, 0, 0], ["Br", "6c", 0, 0, 0.2502], ["Br", "18h", 0.1617, 0.8383, 0.0817]], "relaxed_in": "r²SCAN+rVV10", "starting_structure": "a calculated one from the Alexandria database"}, "values": {"r²SCAN_gap_without_the_coupling_eV": 3.59, "r²SCAN_gap_with_the_coupling_eV": 3.48, "valence_top_at": "Γ", "conduction_bottom_at": "Γ", "valence_spin_splitting_meV": 0, "valence_spin_splitting_coefficient_α_eV_Å": 0, "conduction_spin_splitting_meV": 0, "conduction_spin_splitting_coefficient_α_eV_Å": 0}, "ground_state": {"method": "r²SCAN+rVV10", "program": "dft", "energy_above_hull_meV_per_atom": 5, "magnetic_order": "none"}, "notes_on_the_results": {"notes": ["Without the coupling, neither edge is a threefold level that lies clear of the other bands, so no split-off energy is given.", "The remaining notes are on the crystal's structure and ground state.", "The crystal's relaxation began in space group C2/m with 12 atoms in the primitive cell, and ended within 0.03 Å of the higher symmetry of space group R-3m."]}, "run_times": {"this_property": ["r²SCAN single point, 2 runs (12 atoms): 20 s (3×3×3 k-mesh) and 49 s (5×5×5 k-mesh) on 4 vCPUs (Intel Xeon).", "r²SCAN single point with band energies (12 atoms, 3×3×3 k-mesh, bands at 81 k-points): 10 s on 16 vCPUs (Intel Xeon).", "r²SCAN single point with band energies (12 atoms, 3×3×3 k-mesh, bands at 43 k-points): 28 s on 4 vCPUs (Intel Xeon).", "r²SCAN+SOC single point with band energies (12 atoms, 3×3×3 k-mesh, with a search for the band edges over many further k-points): 14 s on 16 vCPUs (Intel Xeon).", "Together these used 13 vCPU-minutes."]}}